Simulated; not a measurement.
{"formula": "BiTa7O19", "space_group": "P6_322", "property": "Raman spectrum", "method": {"name": "harmonic modes at Γ, from force constants, Born charges and Raman tensors by perturbation theory in r²SCAN, with Placzek's formula for a powder's areas at 532 nm and 300 K, off resonance", "program": "The DFT code, with our own scripts for the modes, their symmetries and their areas", "known_error": "In our tests on 40 insulators, half of 110 measured Raman lines were met within 1.4%, and nine in ten within 7%; the line of largest area was the one that is measured strongest in 8 of 10 crystals (whose spectra we took from memory), and no efficiency was set against a measured one."}, "notes": ["Strongest means of largest area. Widths aren't calculated, and a narrow line may stand taller.", "Only a few kinds of bond are examined in naming a mode's motion, so it may also stretch others.", "Polar modes are given at their transverse frequencies, with only the Raman area that is scattered within about 15 cm⁻¹ of those. Their longitudinal and oblique waves scatter at other frequencies, and are left out of the lines, the total and the shares.", "The vibrations are calculated without spin–orbit coupling, which can shift them with such heavy atoms.", "Stability away from Γ wasn't calculated.", "The remaining notes are on the crystal's structure and ground state.", "With spin–orbit coupling a gap in r²SCAN is usually too narrow, so it needn't be nearer the real one than the gap without."], "caution": "Some of these results are doubtful; see the notes after them.", "structure": {"cell": {"a": 6.237, "c": 20.11}, "sites": [["Bi", "2c", "1/3", "2/3", 0.25], ["Ta", "2d", "1/3", "2/3", 0.75], ["Ta", "12i", 0.0026, 0.3597, 0.9059], ["O", "4f", "1/3", "2/3", 0.1125], ["O", "4f", "1/3", "2/3", 0.5907], ["O", "6g", 0.3968, 0, 0], ["O", "12i", 0.0024, 0.2459, 0.4036], ["O", "12i", 0.0478, 0.4302, 0.8065]], "relaxed_in": "r²SCAN", "starting_structure": "a calculated one from the Materials Project"}, "values": {"lines_allowed_by_symmetry": 65, "strongest_line_cm-1": 62, "strongest_line_percent_of_area": 20, "strongest_line_efficiency_1e-9_per_cm_per_sr": 420, "total_efficiency_1e-9_per_cm_per_sr": 2100, "lines": [{"frequency_cm-1": 40, "symmetry": "E2", "area_percent_of_strongest": null, "kinetic_energy_and_motion": "Ta 61%, Bi 29%"}, {"frequency_cm-1": 46, "symmetry": "E2", "area_percent_of_strongest": null, "kinetic_energy_and_motion": "Ta 86%"}, {"frequency_cm-1": 57, "symmetry": "E1", "area_percent_of_strongest": "<1", "kinetic_energy_and_motion": "Ta 93%"}, {"frequency_cm-1": 58, "symmetry": "E2", "area_percent_of_strongest": 3, "kinetic_energy_and_motion": "Ta 56%, Bi 42%"}, {"frequency_cm-1": 62, "symmetry": "E1", "area_percent_of_strongest": 100, "kinetic_energy_and_motion": "Bi 70%, Ta 27%"}, {"frequency_cm-1": 91, "symmetry": "E1", "area_percent_of_strongest": 74, "kinetic_energy_and_motion": "Ta 96%"}, {"frequency_cm-1": 122, "symmetry": "E2", "area_percent_of_strongest": 1, "kinetic_energy_and_motion": "Ta 77%"}, {"frequency_cm-1": 138, "symmetry": "E1", "area_percent_of_strongest": 1, "kinetic_energy_and_motion": "Ta 49%, O 46%"}, {"frequency_cm-1": 141, "symmetry": "E2", "area_percent_of_strongest": 10, "kinetic_energy_and_motion": "Ta 63%, O 29%"}, {"frequency_cm-1": 149, "symmetry": "E2", "area_percent_of_strongest": 17, "kinetic_energy_and_motion": "Ta 54%, O 46%"}, {"frequency_cm-1": 152, "symmetry": "E1", "area_percent_of_strongest": "<1", "kinetic_energy_and_motion": "O 53%, Ta 47%"}, {"frequency_cm-1": 155, "symmetry": "E2", "area_percent_of_strongest": 35, "kinetic_energy_and_motion": "Ta 57%, O 42%"}, {"frequency_cm-1": 157, "symmetry": "A1", "area_percent_of_strongest": 2, "kinetic_energy_and_motion": "Ta 71%, O 29%"}, {"frequency_cm-1": 169, "symmetry": "E1", "area_percent_of_strongest": "<1", "kinetic_energy_and_motion": "O 69%, Ta 31%"}, {"frequency_cm-1": 172, "symmetry": "A1", "area_percent_of_strongest": 18, "kinetic_energy_and_motion": "Ta 69%, O 31%"}, {"frequency_cm-1": 176, "symmetry": "E2", "area_percent_of_strongest": 12, "kinetic_energy_and_motion": "O 64%, Ta 34%"}, {"frequency_cm-1": 177, "symmetry": "E1", "area_percent_of_strongest": 8, "kinetic_energy_and_motion": "Ta 64%, O 29%"}, {"frequency_cm-1": 205, "symmetry": "E2", "area_percent_of_strongest": 1, "kinetic_energy_and_motion": "O 63%, Ta 37%"}, {"frequency_cm-1": 207, "symmetry": "A1", "area_percent_of_strongest": 23, "kinetic_energy_and_motion": "O 85%"}, {"frequency_cm-1": 211, "symmetry": "E1", "area_percent_of_strongest": "<1", "kinetic_energy_and_motion": "O 79%, Ta 21%"}, {"frequency_cm-1": 229, "symmetry": "E1", "area_percent_of_strongest": "<1", "kinetic_energy_and_motion": "O 55%, Ta 44%"}, {"frequency_cm-1": 234, "symmetry": "E2", "area_percent_of_strongest": "<1", "kinetic_energy_and_motion": "O 95%"}, {"frequency_cm-1": 246, "symmetry": "A1", "area_percent_of_strongest": 1, "kinetic_energy_and_motion": "Ta 92%"}, {"frequency_cm-1": 256, "symmetry": "E2", "area_percent_of_strongest": 2, "kinetic_energy_and_motion": "O 55%, Ta 44%"}, {"frequency_cm-1": 268, "symmetry": "E1", "area_percent_of_strongest": "<1", "kinetic_energy_and_motion": "O 51%, Ta 49%"}, {"frequency_cm-1": 273, "symmetry": "E2", "area_percent_of_strongest": 11, "kinetic_energy_and_motion": "O 83%, Ta 17%"}, {"frequency_cm-1": 277, "symmetry": "E1", "area_percent_of_strongest": "<1", "kinetic_energy_and_motion": "O 77%, Ta 22%"}, {"frequency_cm-1": 282, "symmetry": "A1", "area_percent_of_strongest": "<1", "kinetic_energy_and_motion": "O 83%, Ta 17%"}, {"frequency_cm-1": 291, "symmetry": "E1", "area_percent_of_strongest": 3, "kinetic_energy_and_motion": "O 87%"}, {"frequency_cm-1": 293, "symmetry": "E2", "area_percent_of_strongest": "<1", "kinetic_energy_and_motion": "O 61%, Ta 38%"}, {"frequency_cm-1": 304, "symmetry": "A1", "area_percent_of_strongest": 12, "kinetic_energy_and_motion": "O 98%"}, {"frequency_cm-1": 308, "symmetry": "E1", "area_percent_of_strongest": 2, "kinetic_energy_and_motion": "O 78%, Ta 21%"}, {"frequency_cm-1": 311, "symmetry": "E2", "area_percent_of_strongest": 12, "kinetic_energy_and_motion": "O 81%, Ta 18%"}, {"frequency_cm-1": 318, "symmetry": "E1", "area_percent_of_strongest": 1, "kinetic_energy_and_motion": "O 86%"}, {"frequency_cm-1": 323, "symmetry": "E2", "area_percent_of_strongest": 2, "kinetic_energy_and_motion": "O 76%, Ta 23%"}, {"frequency_cm-1": 343, "symmetry": "E1", "area_percent_of_strongest": 4, "kinetic_energy_and_motion": "O 75%, Ta 25%"}, {"frequency_cm-1": 349, "symmetry": "E2", "area_percent_of_strongest": "<1", "kinetic_energy_and_motion": "O 85%"}, {"frequency_cm-1": 351, "symmetry": "A1", "area_percent_of_strongest": 2, "kinetic_energy_and_motion": "O 96%"}, {"frequency_cm-1": 362, "symmetry": "E2", "area_percent_of_strongest": "<1", "kinetic_energy_and_motion": "O 96%"}, {"frequency_cm-1": 373, "symmetry": "E1", "area_percent_of_strongest": "<1", "kinetic_energy_and_motion": "O 98%"}, {"frequency_cm-1": 397, "symmetry": "E1", "area_percent_of_strongest": 18, "kinetic_energy_and_motion": "O 97%"}, {"frequency_cm-1": 401, "symmetry": "E2", "area_percent_of_strongest": "<1", "kinetic_energy_and_motion": "O 97%"}, {"frequency_cm-1": 433, "symmetry": "A1", "area_percent_of_strongest": "<1", "kinetic_energy_and_motion": "O 78%, Ta 22%"}, {"frequency_cm-1": 469, "symmetry": "E2", "area_percent_of_strongest": 1, "kinetic_energy_and_motion": "O 98%; stretches Ta–O"}, {"frequency_cm-1": 480, "symmetry": "E1", "area_percent_of_strongest": 2, "kinetic_energy_and_motion": "O 98%; stretches Ta–O"}, {"frequency_cm-1": 480, "symmetry": "A1", "area_percent_of_strongest": 2, "kinetic_energy_and_motion": "O 95%"}, {"frequency_cm-1": 485, "symmetry": "E2", "area_percent_of_strongest": 3, "kinetic_energy_and_motion": "O 98%; stretches Ta–O"}, {"frequency_cm-1": 485, "symmetry": "E1", "area_percent_of_strongest": "<1", "kinetic_energy_and_motion": "O 98%; stretches Ta–O"}, {"frequency_cm-1": 514, "symmetry": "E2", "area_percent_of_strongest": 1, "kinetic_energy_and_motion": "O 99%; stretches Ta–O"}, {"frequency_cm-1": 540, "symmetry": "E1", "area_percent_of_strongest": 31, "kinetic_energy_and_motion": "O 99%; stretches Ta–O"}, {"frequency_cm-1": 561, "symmetry": "A1", "area_percent_of_strongest": 5, "kinetic_energy_and_motion": "O 98%"}, {"frequency_cm-1": 576, "symmetry": "E1", "area_percent_of_strongest": 8, "kinetic_energy_and_motion": "O 99%; stretches Ta–O"}, {"frequency_cm-1": 605, "symmetry": "E2", "area_percent_of_strongest": 19, "kinetic_energy_and_motion": "O 99%; stretches Ta–O"}, {"frequency_cm-1": 628, "symmetry": "A1", "area_percent_of_strongest": "<1", "kinetic_energy_and_motion": "O 100%; stretches Ta–O"}, {"frequency_cm-1": 659, "symmetry": "E1", "area_percent_of_strongest": 2, "kinetic_energy_and_motion": "O 99%; stretches Ta–O"}, {"frequency_cm-1": 660, "symmetry": "E2", "area_percent_of_strongest": 5, "kinetic_energy_and_motion": "O 99%; stretches Ta–O"}, {"frequency_cm-1": 683, "symmetry": "E1", "area_percent_of_strongest": "<1", "kinetic_energy_and_motion": "O 99%; stretches Ta–O"}, {"frequency_cm-1": 685, "symmetry": "E2", "area_percent_of_strongest": 15, "kinetic_energy_and_motion": "O 99%; stretches Ta–O"}, {"frequency_cm-1": 707, "symmetry": "E2", "area_percent_of_strongest": "<1", "kinetic_energy_and_motion": "O 99%; stretches Ta–O"}, {"frequency_cm-1": 710, "symmetry": "E1", "area_percent_of_strongest": 2, "kinetic_energy_and_motion": "O 99%; stretches Ta–O"}, {"frequency_cm-1": 827, "symmetry": "A1", "area_percent_of_strongest": 1, "kinetic_energy_and_motion": "O 98%; stretches Ta–O"}, {"frequency_cm-1": 889, "symmetry": "E1", "area_percent_of_strongest": "<1", "kinetic_energy_and_motion": "O 100%; stretches Ta–O"}, {"frequency_cm-1": 890, "symmetry": "E2", "area_percent_of_strongest": 10, "kinetic_energy_and_motion": "O 100%; stretches Ta–O"}, {"frequency_cm-1": 928, "symmetry": "E2", "area_percent_of_strongest": "<1", "kinetic_energy_and_motion": "O 100%; stretches Ta–O"}, {"frequency_cm-1": 929, "symmetry": "E1", "area_percent_of_strongest": 1, "kinetic_energy_and_motion": "O 100%; stretches Ta–O"}], "optical_modes_by_where_symmetry_allows_them": {"Raman": "12A1 + 27E2", "infrared": "14A2", "Raman and infrared": "26E1", "neither Raman nor infrared": "14B1 + 13B2"}, "mean_electronic_permittivity": 5.45}, "ground_state": {"method": "r²SCAN", "program": "dft", "energy_above_hull_meV_per_atom": 9, "magnetic_order": "none"}, "notes_on_the_results": {"notes": ["Its lines under 50 cm⁻¹ aren't counted among the strongest, in the shares or in the efficiencies. They lie close to the laser's own line, and their areas go nearly as the inverse square of an unsure frequency. As calculated, and in percent of the strongest line above 50 cm⁻¹, those areas are 3 at 40 and under 1 at 46 cm⁻¹.", "The line at 91 cm⁻¹ is 74% as strong as the strongest, so the calculation's error could make them change places.", "For the three strongest lines above 50 cm⁻¹, the sites with at least 15% of the kinetic energy are: Bi (70%) and Ta2 (26%) in the E1 line at 62 cm⁻¹; Ta2 (68%) and Ta1 (29%) in the E1 line at 91 cm⁻¹; Ta2 (48%) and O4 (32%) in the E2 line at 155 cm⁻¹. An element's sites are numbered in the structure's order.", "The remaining notes are on the crystal's structure and ground state.", "In a separate calculation of its elastic constants at 0 K, a strain lowered the structure's energy, so it came out mechanically unstable. These values are for it undistorted.", "The crystal lies 9 meV per atom above another structure of this formula, a measured one (COD 1561859) in space group P-6c2.", "The ground state's band edges weren't searched for again with spin–orbit coupling, so its gap with that may be too wide.", "Without spin–orbit coupling, a wide gap in r²SCAN of an oxide of Bi is typically within about 10% of the measured edge of absorption."]}, "run_times": {"this_property": ["r²SCAN DFPT Γ-point phonons, permittivity and Born charges with their ground state (54 atoms, 32 k-points, further k-points of its own for the field's response): 5.5 min on 16 vCPUs (Intel Xeon).", "r²SCAN DFPT Raman tensors and χ⁽²⁾ with their ground state (54 atoms, 9 k-points, 32-point k-mesh for the density and further k-points of its own for the field's response): 9.4 min on 16 vCPUs (Intel Xeon).", "Together these used 4.0 vCPU-hours."]}}